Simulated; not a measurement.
{"film": "amorphous In–Si oxide (In:Si = 14:1)", "defect": "a proton", "series": "Protons in whole cells of amorphous oxides, from film to film", "method": "Plane-wave PAW DFT in our DFT code, at the one k-point (¼, ¼, ¼) and at the film's own fixed lattice. r²SCAN found the structures, with the middle of a smooth cutoff at 330 eV in the searches and then at 540 eV. HSE06, DD-PBE0 and HISS are single points at those structures, at 510 eV. DD-PBE0 has 1/ε∞ = 0.252 of exact exchange, by the film's calculated ε∞, and HISS is a double range-separated hybrid. An even number of electrons was relaxed without spin, and then tested for a lower magnetic state in r²SCAN, but not in the hybrids. \"HSE06, relaxed\" has each structure converged again in HSE06. The search alone was at the k-point (½, ½, ½). A site is named by the metals about its O in the perfect film. The proton was relaxed from three starts on every O, and from more on the lower ones, with no anneal of the film. The hydride was relaxed in holes throughout the cell, and again about the lowest. A minimum or a hop wasn't kept if its atoms that move over 0.5 Å are 20 or more, and form a chain across the cell, and so join their own images. A glass can relax for good when it's disturbed. So at low or limiting minima the defect was undone and the film relaxed, and any gain of over 0.05 eV was added back there, and at each minimum that is nearer to that film than to the first. That test can miss a gain, so a low site may still owe some of its depth to one. It can also find a gain that a form hadn't taken, which puts that form too high. At −1, H was also searched throughout the cell as a hydroxyl beside two electrons that metals trap, mostly by drawing two metals together as the O between them made way, or by making room for a lone pair on any Sn, Sb or Ge. That search was at (¼, ¼, ¼), and passed over any form whose undoing left the glass itself lower. Each such form has its own correction for images. It had no hops, so how fast it arises is unknown. Hops between those minima were then tried in rounds, the likeliest to carry the flow first, by nudged elastic bands or from guessed saddles, and each saddle was converged and relaxed down both sides. It gets the lesser of their gains, and lies no lower than either. A converged elastic band also joins its own ends, at its top, and a low one that failed to was run longer, with twice the images. A band can step over a narrow saddle or a gain, or pass through a minimum or a hop that spans the cell, and so may join its ends too low. The search paired only minima whose O lie within 3.5 Å in the perfect film, and tried at most two hops between two O. But the film can shift two O together, so a last stage also allowed pairs whose O lie further apart, and any hop that was guessed to be low. It tried those that were likely to lower the way across, in up to six rounds. The long-range barrier is the top of the lowest way that was found from a site to its own periodic image, over the cell's lowest site, without the zero-point energy. The diffusivity D is that of one defect in equilibrium on the whole periodic network, as the mean of three axes. The search aims at the lowest way in any direction, so D is often that of one channel, which repeats from cell to cell. Rates are from harmonic transition-state theory with quantum modes and no thermal expansion, times Skodje and Truhlar's tunnelling factor for a parabolic barrier. A prefactor is one saddle's rate divided by exp(−barrier/kT), so it includes the zero-point energy, which the barrier leaves out. Every method's rate has r²SCAN's prefactor, in which any other mode within 15 cm⁻¹ of zero counts as 15. The modes are the whole cell's, at the search's settings. A site's share of the time includes its vibrations' free energy, and a rate from the lowest site counts only for that site's share. Only the sites and saddles that matter most were converged at 540 eV, and have their own hybrids and modes. The rest keep the search's energies, moved as those moved on average, though a hybrid can reorder them by a few tenths of an eV. A step's free energy is never taken as lower than that of either end. Where unconverged minima more than halved D in that way, the weightiest were converged too. A missed hop would make D too low, and a missed deeper site too high. A real film also has rarer and deeper sites than one cell, and other defects that trap, so fewer defects should move more slowly there. A formation energy has the Fermi level at the same method's conduction edge, with the atoms at rest, counts O from ½O₂ and H from ½H₂, and has Kumagai and Oba's correction for a charge's images, as the mean over the cell's converged structures at that charge. The level is the Fermi level at which the lowest forms that were found at the two charges tie, wherever they lie in the cell. It's counted from that edge, so one in the gap is negative. D at the edge is for the Fermi level at the conduction edge, if the proton freely becomes the cell's lowest hydride or, where that was searched, its lowest hydroxyl beside two trapped electrons, which are assumed not to move. It counts H's own three modes in each. A hydride can in fact hop, which may raise it by several decades where the (+1/−1) level is in the gap, while a lower form at −1 would lower it. A metal counts as bonded to O and to H within 2.65 and 2.45 Å for In and 2.15 and 1.95 Å for Si. A bond to O is broken or made if it passes that by 0.15 Å on both sides.", "film's_making": "The film is modelled by 6 cubic and periodic cells of 152 atoms, with no surface and no hydrogen of their own. They're fully oxidised (In at +3, Si at +4), so no cation dopes them, and they have no carriers. A learned potential cooled each from a melt, at 30 K/ps from 1,900 to 700 K, at no pressure. Its cations began mixed at random, and cells so small can't show whether they would separate. 1 more of this film's cells was dropped for beginning to crystallise. r²SCAN relaxed the cells to zero pressure, though a cube keeps a shear stress, mostly of 1 to 2 GPa, and aged them: it put a vacancy (neutral, and +2) or a proton at each O, or a hydride beside each metal atom, relaxed, undid that and relaxed again, and kept forms that were over 0.04 eV lower with no O–O or metal–metal bond. A wider search can still find lower ones. A sputtered or ALD film isn't made so, and its structure may differ.", "known_errors": "The following tests are of the same methods in amorphous In–Ga–Zn oxides, and not in this film. In six cells of different compositions, r²SCAN's search went on with more starts at every O and about 70% more hops, but within its limits on which minima it pairs. That moved the barrier by at most 0.04 eV (3%), and D at 300 °C by at most 0.4 of a decade. An anneal by a learned potential, of 32 ps at up to 900 K, then led to a deeper site in two, by 0.12 and 0.18 eV (9 and 15% of the barrier, and about a decade in D), or in all six, by up to 0.5, if changes that span the cell count. In 14 cells the lowest site and the two weightiest saddles were converged again in a cell eight times as large, in r²SCAN at the lower cutoff and with no new search. The heights of 27 saddles moved by 0.12 eV (root mean square; 9% of the mean barrier), and by up to 0.3, while 1 didn't converge. None of those cells was of lowered density. Some of a site's depth in a hybrid may be a gain of the film's that r²SCAN lacks. The remaining tests were of single hops in such films. At the full cutoff and with opposite finite differences, 12 hops' r²SCAN prefactors moved by 0.08 of a decade (root mean square; 20%), but the harmonic approximation itself wasn't tested. At the same structures, 31 r²SCAN barriers differed in VASP by 0.05 eV (root mean square; 6%). Against the RPA at the same structures, 36 barriers of defects with H were on average 12% lower in r²SCAN, and 7 to 8% in HSE06 and DD-PBE0, while HISS's scattered by 12%. For 24 of bare vacancies, the root mean square difference was 5% in HSE06 and DD-PBE0, 10% in r²SCAN and 14% in HISS.", "lab_check": "Nothing that this method gives for defects in this film has been checked against measurements. Against six measured amorphous oxides with Sn or Mg, HSE06's gaps were on average 31% too narrow, and HISS's and DD-PBE0's 12 and 15% off (root mean squares). What follows is of the same method in oxides of In, Ga and Zn alone. For H⁺ in crystalline In₂O₃, HSE06's diffusivity at 450 °C was 6 times the measured one, within our bar of 30 times, but its activation energy was 44% (0.21 eV) too high, which misses our bar of 25%. In amorphous InGaZnO₄, HSE06's diffusivity (a geometric mean of eight cells) was off from four measured ones by a factor of 12 (from the logarithms' root mean square), within the bar of 30, being about 12 times too low at 100 °C and 19 times too high at 400. Its activation energy was 54% (0.44 eV) over the slope through those four, which misses the bar of 25%, and the other methods' were 46 to 68% over. The search was widened after the first comparison, in which HSE06 had a factor of 14 and 61%. The four are from one study, by way of a later paper's figure, of films rich in H whose ratio we took to be 1:1:1, and don't lie on one line: deuterium's slope up to 200 °C is 0.89 eV, and H's from 300 °C is 1.29. In crystalline ZnO, where we set no bar as measured slopes disagree, HSE06's diffusivity at 300 °C was about 85 times two measured ones, which traps may lower. Models of films' anneals and transistors' drift that were built on like calculations have missed their tests against measurements.", "cell": {"name": "cell 6", "atoms": "In56 Si4 O92", "side_Å": 12.58, "film's_density_g/cm³": 6.66, "defects_per_cm³": "5e+20"}, "search": "414 relaxations and 360 tried hops gave 286 minima and 298 saddles that were kept. Of those, 8 sites and 10 tops were converged at 540 eV and kept, which in r²SCAN at 300 °C have 93% of the defect's time and 48% of the resistance. The main ones are given.", "lowest_sites": [{"site": "O 105 (In4)", "hydrogen": [{"nearest_O_Å": 1.019, "next_O_Å": 1.53, "between_those_O_Å": 2.55, "nearest_O's_metals": "In at 2.11 Å (5 O), In at 2.24 Å (6 O), In at 2.51 Å (6 O)", "Bader_charge_e": 0.63}], "film's_change": {"furthest_move": "O by 0.74 Å", "move_over_0.5_Å": "1 O", "bonds_broken": "1 In–O"}, "over_the_lowest_eV": {"r²SCAN": 0.0, "HSE06": 0.0, "DD-PBE0": 0.0, "HISS": 0.05, "HSE06, relaxed": 0.01}, "share_of_the_defect's_time_in_r²SCAN": {"100 °C": "3%", "400 °C": "2%"}}, {"site": "O 137 (In3)", "hydrogen": [{"nearest_O_Å": 0.993, "next_O_Å": 1.73, "between_those_O_Å": 2.71, "nearest_O's_metals": "In at 2.20 Å (5 O), In at 2.21 Å (6 O), In at 2.31 Å (6 O)", "Bader_charge_e": 0.6}], "film's_change": {"furthest_move": "O by 0.40 Å", "bonds_broken": "1 In–O", "bonds_made": "1 In–O"}, "over_the_lowest_eV": {"r²SCAN": 0.0, "HSE06": 0.1, "DD-PBE0": 0.1, "HISS": 0.23, "HSE06, relaxed": 0.1}, "share_of_the_defect's_time_in_r²SCAN": {"100 °C": "17%", "400 °C": "10%"}}, {"site": "O 105 (In4)", "hydrogen": [{"nearest_O_Å": 1.024, "next_O_Å": 1.53, "between_those_O_Å": 2.56, "nearest_O's_metals": "In at 2.10 Å (5 O), In at 2.22 Å (6 O), In at 2.49 Å (6 O)", "Bader_charge_e": 0.63}], "film's_change": {"furthest_move": "O by 1.16 Å", "move_over_0.5_Å": "2 O", "bonds_broken": "2 In–O", "bonds_made": "1 In–O"}, "over_the_lowest_eV": {"r²SCAN": 0.04, "HSE06": 0.0, "DD-PBE0": 0.0, "HISS": 0.0, "HSE06, relaxed": 0.0}, "share_of_the_defect's_time_in_r²SCAN": {"100 °C": "1%", "400 °C": "1%"}}, {"site": "O 105 (In4)", "hydrogen": [{"nearest_O_Å": 1.007, "next_O_Å": 1.55, "between_those_O_Å": 2.44, "nearest_O's_metals": "In at 2.09 Å (6 O), In at 2.31 Å (6 O), In at 2.54 Å (6 O)", "Bader_charge_e": 0.61}], "film's_change": {"furthest_move": "In by 1.45 Å", "move_over_0.5_Å": "4 In and 5 O", "bonds_broken": "5 In–O and 1 Si–O", "bonds_made": "9 In–O"}, "over_the_lowest_eV": {"r²SCAN": 0.06, "HSE06": 0.21, "DD-PBE0": 0.21, "HISS": 0.31, "HSE06, relaxed": 0.19}, "share_of_the_defect's_time_in_r²SCAN": {"100 °C": "25%", "400 °C": "28%"}, "notes": ["Converging it again in HSE06 moved an atom by 0.5 Å, to the same structure as another site, so the two count once in relaxed HSE06."]}], "lowest_way_across_in_r²SCAN": {"steps": 22, "sites": "O 66 (In3), O 111 (In4), O 123 (In4), O 132 (In3), O 113 (In3), O 131 (In3), O 76 (In3), O 97 (In4), O 130 (In4), O 127 (In2Si), O 66 (In3)"}, "limiting_steps": [{"step": "the proton turns on its O", "top": "a saddle", "sites": ["In3"], "H_moves_Å": 2.27, "film's_change": {"furthest_move": "O by 0.44 Å", "bonds_broken": "1 In–O", "bonds_made": "1 In–O"}, "hydrogen": [{"nearest_O_Å": 0.963, "next_O_Å": 2.36, "between_those_O_Å": 3.21, "nearest_O's_metals": "In at 2.12 Å (5 O), In at 2.16 Å (5 O)", "Bader_charge_e": 0.52}], "atoms_within_3.5_Å_of_the_moving_H_xyz": "H 0.00 0.00 0.00; O -0.59 0.65 0.41; In 0.95 -2.09 -0.04; O 2.08 -0.37 -1.06; O -0.47 -1.71 -1.56; In -1.82 0.78 -1.36; In 0.74 2.30 0.54; O 0.01 1.26 -2.27; O -2.89 -0.64 -0.22; In 0.81 -0.53 -2.83; O 0.93 1.54 2.48; O -1.20 -2.11 2.06; O 2.24 -1.70 1.52; In -2.71 -0.64 1.87; In 1.58 -0.27 3.04", "imaginary_wavenumber_cm⁻¹": 201, "over_the_lowest_site_eV": {"r²SCAN": 1.34, "HSE06": 1.3, "DD-PBE0": 1.3, "HISS": 1.36, "HSE06, relaxed": 1.3}, "prefactor_from_r²SCAN's_lowest_site_THz": {"100 °C": 34.0, "200 °C": 40.0, "300 °C": 46.0, "400 °C": 50.0}, "share_of_the_network's_resistance_in_r²SCAN": {"100 °C": "22%", "400 °C": "10%"}}, {"step": "the proton moves to another O", "top": "a saddle", "sites": ["In3", "In4"], "H_moves_Å": 1.63, "film's_change": {"furthest_move": "In by 0.41 Å", "bonds_broken": "1 In–O", "bonds_made": "1 In–O"}, "hydrogen": [{"nearest_O_Å": 1.225, "next_O_Å": 1.26, "between_those_O_Å": 2.48, "nearest_O's_metals": "In at 2.05 Å (6 O), In at 2.19 Å (6 O), In at 2.53 Å (5 O)", "Bader_charge_e": 0.61}], "atoms_within_3.5_Å_of_the_moving_H_xyz": "H 0.00 0.00 0.00; O -0.52 0.42 -1.03; O 0.41 -0.61 1.02; O -0.90 1.73 1.24; In -1.11 -1.51 -1.41; In 2.55 0.08 1.02; In -0.65 0.14 2.71; O 2.57 -0.63 -0.92; O 1.81 2.07 0.66; In -2.25 1.65 -0.49; Si 0.36 2.73 0.83; O -0.57 -2.98 0.04; In 1.24 -2.73 1.21; O -3.19 -0.41 -0.39", "imaginary_wavenumber_cm⁻¹": 1095, "over_the_lowest_site_eV": {"r²SCAN": 1.5, "HSE06": 1.55, "DD-PBE0": 1.56, "HISS": 1.71, "HSE06, relaxed": 1.57}, "prefactor_from_r²SCAN's_lowest_site_THz": {"100 °C": 12000.0, "200 °C": 4500.0, "300 °C": 2600.0, "400 °C": 1900.0}, "share_of_the_network's_resistance_in_r²SCAN": {"100 °C": "12%", "400 °C": "8%"}}, {"step": "the proton moves to another O", "top": "a saddle", "sites": ["In3", "In2Si"], "H_moves_Å": 1.99, "film's_change": {"furthest_move": "In by 0.26 Å"}, "hydrogen": [{"nearest_O_Å": 1.185, "next_O_Å": 1.32, "between_those_O_Å": 2.46, "nearest_O's_metals": "Si at 1.67 Å (4 O), In at 2.26 Å (6 O)", "Bader_charge_e": 0.61}], "atoms_within_3.5_Å_of_the_moving_H_xyz": "H 0.00 0.00 0.00; O 0.82 -0.06 0.86; O -0.64 -0.28 -1.12; In 1.31 -0.68 -1.71; Si 0.63 -1.43 1.78; O 1.93 1.46 -1.06; In -2.06 -1.73 -0.03; O -0.96 -1.75 1.86; O -0.87 2.77 -0.17; In 2.45 1.50 1.03; O -2.99 -0.06 0.85; O 1.33 -2.67 0.98; In -2.87 1.82 -0.07; In 0.46 2.89 -1.82", "imaginary_wavenumber_cm⁻¹": 1035, "over_the_lowest_site_eV": {"r²SCAN": 1.5, "HSE06": 1.58, "DD-PBE0": 1.59, "HISS": 1.79, "HSE06, relaxed": 1.56}, "prefactor_from_r²SCAN's_lowest_site_THz": {"100 °C": 9200.0, "200 °C": 3700.0, "300 °C": 2200.0, "400 °C": 1600.0}, "share_of_the_network's_resistance_in_r²SCAN": {"100 °C": "9%", "400 °C": "5%"}}, {"step": "the proton turns on its O", "top": "a saddle", "sites": ["In3"], "H_moves_Å": 1.83, "film's_change": {"furthest_move": "In by 1.05 Å", "move_over_0.5_Å": "1 In and 1 O", "bonds_broken": "3 In–O", "bonds_made": "3 In–O"}, "hydrogen": [{"nearest_O_Å": 0.979, "next_O_Å": 1.91, "between_those_O_Å": 2.69, "nearest_O's_metals": "In at 2.22 Å (6 O), In at 2.25 Å (6 O)", "Bader_charge_e": 0.58}], "atoms_within_3.5_Å_of_the_moving_H_xyz": "H 0.00 0.00 0.00; O -0.78 -0.29 0.51; O 1.40 -0.91 -0.94; O -0.71 0.74 -2.10; In -0.05 -2.39 0.25; In -2.36 0.14 -0.99; In 0.18 2.37 1.23; In 0.08 -1.05 -2.66; O 0.04 1.04 2.79; O -1.33 -2.22 -1.49; O 2.07 2.12 0.58; O 1.44 -2.20 1.73; Si 2.99 -0.56 -0.99; O -0.39 3.19 -0.75; In 0.79 -0.76 3.21", "imaginary_wavenumber_cm⁻¹": 76, "over_the_lowest_site_eV": {"r²SCAN": 1.33, "HSE06": 1.27, "DD-PBE0": 1.27, "HISS": 1.29, "HSE06, relaxed": 1.29}, "prefactor_from_r²SCAN's_lowest_site_THz": {"100 °C": 9.1, "200 °C": 12.0, "300 °C": 13.0, "400 °C": 15.0}, "share_of_the_network's_resistance_in_r²SCAN": {"100 °C": "7%", "400 °C": "3%"}, "sets_the_barrier_in": ["r²SCAN"]}, {"step": "the proton turns on its O", "top": "a saddle", "sites": ["In3"], "H_moves_Å": 2.4, "film's_change": {"furthest_move": "In by 0.85 Å", "move_over_0.5_Å": "1 In and 2 O", "bonds_broken": "3 In–O", "bonds_made": "3 In–O"}, "hydrogen": [{"nearest_O_Å": 0.961, "next_O_Å": 2.27, "between_those_O_Å": 3.05, "nearest_O's_metals": "In at 2.10 Å (6 O), In at 2.16 Å (5 O)", "Bader_charge_e": 0.54}], "atoms_within_3.5_Å_of_the_moving_H_xyz": "H 0.00 0.00 0.00; O -0.90 0.27 0.20; O 1.07 -1.28 -1.53; In 1.98 -1.28 0.30; In -1.74 -0.04 -1.69; O 1.03 1.58 -1.73; In -0.93 1.58 1.92; O 0.31 -2.45 1.10; O 1.05 2.30 1.68; O 2.46 -0.03 1.95; O 0.00 0.08 3.16; In 1.15 3.13 -0.29; O -2.42 -2.39 -0.73; In 2.27 0.07 -2.66", "imaginary_wavenumber_cm⁻¹": 466, "over_the_lowest_site_eV": {"r²SCAN": 1.32, "HSE06": 1.44, "DD-PBE0": 1.44, "HISS": 1.64, "HSE06, relaxed": 1.46}, "prefactor_from_r²SCAN's_lowest_site_THz": {"100 °C": 4500.0, "200 °C": 4300.0, "300 °C": 4400.0, "400 °C": 4600.0}, "share_of_the_network's_resistance_in_r²SCAN": {"100 °C": "0%", "400 °C": "1%"}, "sets_the_barrier_in": ["HSE06", "DD-PBE0", "HISS", "HSE06, relaxed"]}], "long-range_barrier_eV": {"r²SCAN": 1.33, "HSE06": 1.44, "DD-PBE0": 1.44, "HISS": 1.64, "HSE06, relaxed": 1.46}, "its_range_across_methods": {"eV": 0.31, "percent_of_their_mean": 21}, "that_barrier_plus_the_lowest_site's_formation_energy_eV": {"r²SCAN": -0.39, "HSE06": -0.25, "DD-PBE0": 0.05, "HISS": 0.15, "HSE06, relaxed": -0.2}, "level_(+1/−1)_between_the_lowest_forms,_with_H⁻_alone_at_−1,_from_the_conduction_edge_eV": {"r²SCAN": 1.59, "HSE06": 1.51, "DD-PBE0": 1.2, "HISS": 1.2, "HSE06, relaxed": 1.47}, "that_level_with_the_lower_of_H⁻_and_a_hydroxyl_beside_two_trapped_electrons_eV": {"r²SCAN": 1.11, "HSE06": 1.06, "DD-PBE0": 0.77, "HISS": 0.94, "HSE06, relaxed": 1.0}, "methods_agree_on_that_one's_sign": true, "note_on_it": "In r²SCAN, HSE06, HISS and relaxed HSE06 it rests on a shallow trap, whose electrons the band may take in a larger cell.", "diffusivity": {"100 °C": {"log10_of_D_in_cm²/s": {"r²SCAN": -19.6, "HSE06": -18.8, "DD-PBE0": -18.8, "HISS": -20.8, "HSE06, relaxed": -18.8}, "range_in_decades": 2.0, "log10_of_D_at_the_edge": "the same", "proton's_over_deuteron's_in_r²SCAN": 1.5}, "200 °C": {"log10_of_D_in_cm²/s": {"r²SCAN": -15.8, "HSE06": -15.0, "DD-PBE0": -15.1, "HISS": -16.3, "HSE06, relaxed": -15.0}, "range_in_decades": 1.3, "log10_of_D_at_the_edge": "the same", "proton's_over_deuteron's_in_r²SCAN": 1.4}, "300 °C": {"log10_of_D_in_cm²/s": {"r²SCAN": -13.3, "HSE06": -12.7, "DD-PBE0": -12.7, "HISS": -13.5, "HSE06, relaxed": -12.6}, "range_in_decades": 0.9, "log10_of_D_at_the_edge": "the same", "proton's_over_deuteron's_in_r²SCAN": 1.3}, "400 °C": {"log10_of_D_in_cm²/s": {"r²SCAN": -11.5, "HSE06": -11.0, "DD-PBE0": -11.0, "HISS": -11.6, "HSE06, relaxed": -10.9}, "range_in_decades": 0.7, "log10_of_D_at_the_edge": "the same", "proton's_over_deuteron's_in_r²SCAN": 1.3}}, "Arrhenius_fit_of_D": {"activation_energy_eV": {"r²SCAN": 1.34, "HSE06": 1.3, "DD-PBE0": 1.3, "HISS": 1.53, "HSE06, relaxed": 1.31}, "log10_of_D0_in_cm²/s": {"r²SCAN": -1.5, "HSE06": -1.2, "DD-PBE0": -1.3, "HISS": 0.0, "HSE06, relaxed": -1.1}}, "notes": ["The defect was undone at 74 minima of charge +1, and the film gained under 0.05 eV at each."], "run_times": ["rough r²SCAN relaxations of a search, in our DFT code, 80 runs (152 atoms): 32 to 434 s each on 4 vCPUs (AMD EPYC, Intel Xeon).", "rough r²SCAN searches for saddles, from guesses or nudged elastic bands, with their descents, in our DFT code, 356 runs (153 atoms): 67 to 4,486 s each on 4 vCPUs (AMD EPYC, Intel Xeon).", "r²SCAN relaxation and single point, in our DFT code, 8 runs (153 atoms): 182 to 752 s each on 8 vCPUs (AMD EPYC, Intel Xeon).", "single points in HSE06, DD-PBE0, HISS, with the search for lower states, in our DFT code, 18 runs (153 atoms): 35 to 65 s each on one H100.", "HSE06 relaxation and single point, in our DFT code, 8 runs (153 atoms): 22 to 34 s each on one H100.", "the whole cell's rough r²SCAN force constants, by finite differences, in our DFT code, 10 runs (153 atoms): 1,611 to 3,008 s each on 16 vCPUs (AMD EPYC, Intel Xeon).", "the whole cell's rough r²SCAN force constants, by finite differences, in our DFT code, 8 runs (153 atoms): 100 to 147 s each on one H100.", "r²SCAN saddle search and single point, in our DFT code, 10 runs (153 atoms): 223 to 470 s each on 8 vCPUs (AMD EPYC, Intel Xeon).", "HSE06 saddle search and single point, in our DFT code, 10 runs (153 atoms): 27 to 39 s each on one H100.", "the molecule H₂ in each method, in our DFT code (2 atoms): 55 s on one H200."]}